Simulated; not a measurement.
{"formula": "K2AgCdCl5", "space_group": "Cmc2_1", "property": "spin–orbit splittings at the band edges", "method": {"name": "r²SCAN with spin–orbit coupling", "program": "dft", "known_error": "In our tests on 11 semiconductors with no atom heavier than tellurium, r²SCAN's split-off energies were typically 5% under the measured ones (in Carrier and Wei, arXiv:cond-mat/0403409), while its gaps are usually too narrow, and its spin splittings have had only one test against measurement (Sakano et al., arXiv:1205.3005)."}, "notes": ["The bands, and so the gap, were made self-consistent with spin–orbit coupling, with no atom moved.", "Coordinates of k are in the reciprocal axes of the conventional cell.", "The remaining notes are on the crystal's structure and ground state.", "r²SCAN+rVV10 puts Cu's and Ag's filled d levels too high, so such a compound's gap is typically 1 to 2 eV too narrow, and can close."], "caution": "The crystal's structure or ground state is in some doubt; see the notes after the results.", "values": {"r²SCAN_gap_without_the_coupling_eV": 2.73, "r²SCAN_gap_with_the_coupling_eV": 2.67, "valence_top_at": "near k = (0.08, 0.92, 0)", "conduction_bottom_at": "Γ", "valence_spin_splitting_meV": 100, "valence_spin_splitting_coefficient_α_eV_Å": 0.46, "conduction_spin_splitting_meV": 0, "conduction_spin_splitting_coefficient_α_eV_Å": "under 0.05"}, "structure": {"cell": {"a": 4.038, "b": 17.599, "c": 12.905}, "sites": [["K", "4a", 0, 0.1064, 0], ["K", "4a", 0, 0.1342, 0.3829], ["Ag", "4a", 0, 0.4773, 0.2313], ["Cd", "4a", 0, 0.2116, 0.6722], ["Cl", "4a", 0, 0.0665, 0.6283], ["Cl", "4a", 0, 0.2792, 0.0336], ["Cl", "4a", 0, 0.3061, 0.3074], ["Cl", "4a", 0, 0.3584, 0.6878], ["Cl", "4a", 0, 0.4932, 0.9176]], "relaxed_in": "r²SCAN+rVV10", "starting_structure": "a calculated one from the Alexandria database"}, "ground_state": {"method": "r²SCAN+rVV10", "program": "dft", "energy_above_hull_meV_per_atom": 18, "magnetic_order": "none"}, "notes_on_the_results": {"notes": ["Without the coupling, neither edge is a threefold level that lies clear of the other bands, so no split-off energy is given.", "Spins at the valence edge: the band's two branches lie 102 meV apart. The edge lies 0.133 Å⁻¹ from the zone-boundary point k = (0, 1, 0), where time reversal makes them meet, and 31 meV higher than the band there. Near that point they part by 2αk, with a linear coefficient α of 0.46 eV Å along [1 0 0] and next to nothing across it. The spins keep mostly to one axis, along [0 1 0]. Their component along it makes up 100% of their squared length, with each direction of k weighted by its splitting squared. Rashba's pattern makes up 50% of the spins' squared length, with the same weights.", "Spins at the conduction edge: the band's two branches lie within 1 meV of each other. Near Γ they have no splitting that is linear in k, or one with a coefficient under 0.05 eV Å.", "The remaining notes are on the crystal's structure and ground state.", "The crystal's relaxation moved far from the starting structure."]}, "run_times": {"this_property": ["r²SCAN single point (18 atoms, 24 k-points): 26 s on 4 vCPUs (Intel Xeon).", "r²SCAN single point (18 atoms, 120 k-points): 27 s on 16 vCPUs (Intel Xeon).", "r²SCAN single point with band energies (18 atoms, 24 k-points, bands at 48 k-points): 22 s on 16 vCPUs (Intel Xeon).", "r²SCAN single point with band energies (18 atoms, 24 k-points, bands at 8 k-points): 33 s on 4 vCPUs (Intel Xeon).", "r²SCAN+SOC single point with band energies (18 atoms, 24 k-points, with a search for the band edges over many further k-points): 1.8 min on 16 vCPUs (Intel Xeon).", "Together these used 45 vCPU-minutes."]}}